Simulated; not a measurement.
{"series": "Ti(N(CH3)2)3*, on the clean faces of conductors", "what_changes": "the face", "about": "These values are gathered from the members' own records, and the series may have further members that aren't given here. A pair of members is compared in the methods that have both. The methods disagree on it if two put it in opposite orders, each by more than any stated margin, and it's otherwise too close to tell if one is within that margin. Signs are counted likewise. A percentage is null where the mean size is within the margin. Agreement between methods doesn't show that they're right.", "quantities": [{"quantity": "the energy of Ti(solid) + 6 CH4(g) + 3 NH3(g) → Ti(N(CH3)2)3* + 7.5 H2(g), in eV", "methods_and_checks": ["Plane-wave PAW DFT. rev-vdW-DF2 made the structures and vibrations, from starts that learned potentials proposed, and r²SCAN+rVV10, optB88-vdW and RPBE are single points on those structures. optB88-vdW is close kin to rev-vdW-DF2, so their agreement shows little, and RPBE has no dispersion, so it binds large fragments too weakly. A star marks what is adsorbed. Each fragment is alone in its cell on a clean face, where a film that grows is crowded and rough. Energies are electronic, with no zero-point energy unless they say so. Against 9 binding energies of H, O and small molecules on Ru, Rh and Ir, derived from measurements, the mean absolute error was 0.33 eV (29% of the mean size) in rev-vdW-DF2, 0.49 (43%) in r²SCAN+rVV10, 0.33 (29%) in optB88-vdW and 0.29 (25%) in RPBE. In rev-vdW-DF2, all of them were too strong. RPBE's error is mostly that of NH₃ and two alkanes, which it binds too weakly or not at all. In rev-vdW-DF2, 7 differences between them of over 0.2 eV (0.61 on average) were 25% off, and 100% had the right sign. So rev-vdW-DF2 missed our pass mark (0.2 eV and 25%, with differences under 50% off and 85% right in sign). Trends between faces are barely tested. No measured case had a halogen, a precursor or a large ligand, or was on Mo or a compound. In all 26 whole reactions that were checked against tabulated enthalpies (of metal halides, carbonyls and RuO₄), all four methods put the way from the gaseous precursor to the film too far uphill, by a mean 1.6 to 1.9 eV a molecule (47% to 57% of the mean size). Their spread doesn't show this error, and how it's shared among the steps is unknown."], "members": [{"member": "Al₃Ti(110)", "rev-vdW-DF2": 2.16, "r²SCAN+rVV10": 2.6, "optB88-vdW": 1.86, "RPBE": 5.26}, {"member": "TiN(100)", "rev-vdW-DF2": 2.24, "r²SCAN+rVV10": 2.58, "optB88-vdW": 1.77, "RPBE": 5.86}, {"member": "TiSi(210)", "rev-vdW-DF2": 1.94, "r²SCAN+rVV10": 2.43, "optB88-vdW": 1.62, "RPBE": 5.34}, {"member": "Ti₅Si₃(0001)", "note": "It has no spin in r²SCAN+rVV10, which would make the slab a stronger magnet. Its energy includes rev-vdW-DF2's change with spin less the clean slab's, of -0.04 eV. It had the program's warning on its electronic state: unconfirmed state.", "rev-vdW-DF2": 1.08, "r²SCAN+rVV10": 1.52, "optB88-vdW": 0.79, "RPBE": 4.61}], "agreement": {"margin": 0.05, "all methods but RPBE": {"on_each_member's_sign": {"agree": 4, "disagree": 0}, "on_each_pair's_order": {"agree": 5, "disagree": 1}}, "all methods": {"on_each_member's_sign": {"agree": 4, "disagree": 0}, "on_each_pair's_order": {"agree": 4, "disagree": 2}}, "r²SCAN+rVV10 against rev-vdW-DF2": {"on_each_member's_sign": {"agree": 4, "disagree": 0}, "on_each_pair's_order": {"agree": 5, "disagree": 0, "too_close_to_tell": 1}, "mean_difference": 0.427, "mean_absolute_difference_as_percent_of_the_mean_size": 23.0, "mean_absolute_difference_in_changes_between_members_as_percent_of_their_mean_size": 12.2}, "optB88-vdW against rev-vdW-DF2": {"on_each_member's_sign": {"agree": 4, "disagree": 0}, "on_each_pair's_order": {"agree": 5, "disagree": 1}, "mean_difference": -0.345, "mean_absolute_difference_as_percent_of_the_mean_size": 18.6, "mean_absolute_difference_in_changes_between_members_as_percent_of_their_mean_size": 15.1}, "RPBE against rev-vdW-DF2": {"on_each_member's_sign": {"agree": 4, "disagree": 0}, "on_each_pair's_order": {"agree": 5, "disagree": 1}, "mean_difference": 3.41, "mean_absolute_difference_as_percent_of_the_mean_size": 184.0, "mean_absolute_difference_in_changes_between_members_as_percent_of_their_mean_size": 45.7}}}]}